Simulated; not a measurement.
{"reaction": "Ta(iBu)Cl4 → TaHCl4 + Me2C=CH2", "what": "β-Hydride elimination from iBu in tetrachloro(isobutyl)tantalum, in the gas", "ligands": {"iBu": "isobutyl"}, "about": "Each species is calculated as one uncharged molecule in vacuum, in its lowest form found, whatever its form in a real solid, liquid or vapour. Molecules are chosen to fill series, and some have never been made.", "series": ["β-Hydride elimination from X in TaCl4X, in the gas"], "method": {"program": "The DFT code, in Gaussian basis sets, with all electrons and scalar relativity (X2C).", "structures": "Shapes, conformers and spins were searched with the learned potential OrbMol-v2. The lowest few of each spin were then relaxed in PBE0-D3(BJ), which also gave the harmonic vibrations. That used x2c-TZVPPall on C and H, and the energies' basis on other atoms.", "energies": "Single points on those structures, each with a search for lower electronic states, in x2c-TZVPPall (quadruple zeta from K on) with added diffuse functions, and with no counterpoise correction. Open shells are unrestricted, and so is a singlet where that lowers it. Each species has the spin that is lowest in ωB97M-V, which is the main method. ωB97M(2) is a double hybrid.", "CCSD(T)": "On restricted Hartree–Fock orbitals, in x2c-TZVPPall, plus MP2's change on going to x2c-QZVPPall with added diffuse functions. Hf to Hg instead have cc-pwCVTZ-PP and cc-pwCVQZ-PP, with core potentials. The valence is correlated, with any shells just under it, and the rest is frozen. It isn't extrapolated to a complete basis.", "thermal_terms": "An ideal gas at 1 bar, of rigid rotors with PBE0-D3(BJ)'s unscaled harmonic vibrations. The entropy of modes under about 100 cm⁻¹ is damped by Grimme's formula. Only one conformer counts, so entropies and free energies of floppy molecules are rough. All the methods share these terms, and the spin–orbit shift.", "charges_and_bond_orders": "Intrinsic charges and spin populations come from the DFT code's own form of intrinsic atomic orbitals, and bond orders are Wiberg–Mayer indices in similar orbitals.", "spin_orbit_coupling": "Its shift is that of self-consistent two-component PBE0, in a triple-zeta basis with spin–orbit core potentials on heavy atoms. A light degenerate radical has its first-order lowering instead, and a free F, Cl or Br atom has its hydride's shift plus that lowering (an atom's from the DFT code's built-in PBE atom)."}, "check_against_measurements": "This kind of step is unchecked, as the check had no such case. On 16 measured enthalpies of reductive elimination (of H2, CH4, SiH4 or a halogen, mostly from groups 13 and 14), ωB97M-V is off by a mean of 11 kJ/mol (3.7%), and passes the marks that were set beforehand.", "check_of_the_search": "Of 139 random reactions that were searched again, with 2.5 times the effort and other random starts, 0 of 263 species and 2 of 32 saddles came out over 4 kJ/mol lower. The largest fall in a barrier was 41 kJ/mol (13%). The reaction enthalpies moved by a mean of 0.1 kJ/mol (0.04%). That leaves out 1 whose repeat hadn't ended.", "products_less_reactants": {"enthalpy_at_298_K_kJ_per_mol": {"ωB97M-V": 101.8, "PBE0-D3(BJ)": 110.6, "r²SCAN-D4": 102.5, "ωB97M(2)": 107.9, "CCSD(T)": 104.1}, "agreement": "The 5 values agree on its sign. They span 9 kJ/mol, or 9% of ωB97M-V's.", "its_parts_kJ_per_mol": {"ωB97M-V electronic energy": 116.4, "spin–orbit shift": 0.1, "PBE0-D3(BJ) zero-point energy": -15.1, "heating to 298 K": 0.3}, "PBE0-D3(BJ)_entropy_at_298_K_J_per_mol_K": 170, "ωB97M-V_Gibbs_energy_at_1_bar_kJ_per_mol": {"298 K": 51, "500 K": 14, "700 K": -22}, "D3(BJ)_dispersion's_part_of_PBE0's_value_kJ_per_mol": 21.5}, "barrier": {"path": "One step, in the reactant's spin, in which a hydrogen moves from the ligand's β carbon to the centre, through a four-membered ring. No other mechanism was searched, and one may be faster.", "search": "It's the lowest found in 16 tries with the learned potential OrbMol-v2, refined in PBE0-D3(BJ). Only the potential's own saddle, which lies close by, was followed downhill to both sides.", "check_against_measurements": "This reaction counts as unchecked, as the check had too few cases like it. A check on 9 measured activation energies (of β-hydride elimination from alkyls of B, Al and Ga, and of the decay of SiH4, Si2H6 and GeH4) missed its marks, as only 5 gave a saddle in PBE0. With ωB97M-V added for such saddles, 9 of the same cases give one, and ωB97M-V is off by a mean of 10 kJ/mol (6.3%), and most on Si2H6, whose saddle lies under its products. Its changes between like molecules are 83% off, and too few are clear for a verdict.", "notes": ["In enthalpy the saddle lies below the separate products, so parting those takes more than this barrier."], "from_the_separate_reactants_to_the_saddle_without_tunnelling": {"enthalpy_at_298_K_kJ_per_mol": {"ωB97M-V": 79.4, "PBE0-D3(BJ)": 84.6, "r²SCAN-D4": 80.0, "ωB97M(2)": 79.4, "CCSD(T)": 82.9}, "agreement": "The 5 values agree on its sign. They span 5 kJ/mol, or 7% of ωB97M-V's.", "its_parts_kJ_per_mol": {"ωB97M-V electronic energy": 91.4, "spin–orbit shift": 0.8, "PBE0-D3(BJ) zero-point energy": -11.4, "heating to 298 K": -1.4}, "PBE0-D3(BJ)_entropy_at_298_K_J_per_mol_K": -18, "ωB97M-V_Gibbs_energy_at_1_bar_kJ_per_mol": {"298 K": 85, "500 K": 87, "700 K": 89}, "D3(BJ)_dispersion's_part_of_PBE0's_value_kJ_per_mol": -4.2}, "saddle_in_PBE0-D3(BJ)": {"imaginary_wavenumber_cm⁻¹": 305, "breaking": [{"bond": "C–H", "length_Å": 1.758, "order": 0.22}, {"bond": "Ta–C", "length_Å": 2.385, "order": 0.43}], "forming": [{"bond": "Ta–H", "length_Å": 1.793, "order": 0.57}], "moving_hydrogen's_intrinsic_charge_e": -0.15, "centre's_intrinsic_charge_e": 1.26, "atoms_Å": "Ta 0.000 0.000 0.000; C 0.678 -1.584 -3.159; C -0.532 -1.070 -2.443; C -1.442 -0.233 -3.289; C -1.013 -1.716 -1.309; H 1.231 -0.783 -3.650; H 1.346 -2.136 -2.504; H 0.316 -2.264 -3.936; H 0.302 0.309 -1.740; H -1.839 -0.893 -4.067; H -2.276 0.173 -2.725; H -0.907 0.577 -3.782; H -2.061 -1.619 -1.051; H -0.509 -2.608 -0.957; Cl -0.905 -1.255 1.723; Cl 1.972 -1.211 -0.134; Cl -1.909 1.261 -0.370; Cl 1.139 1.857 0.716"}}, "rates": {"method": "Transition-state theory for this one path, with no tunnelling or recrossing. It's capped where the step or its reverse would outrun the collisions of hard spheres 5 Å across. It's the forward rate alone, in the high-pressure limit, so a small molecule at a reactor's pressure can be far slower, and a surface far faster. The rates aren't checked against measurements, and an error of 10 kJ/mol changes one 8-fold at 300 °C. The methods share their entropies, whose error can be tenfold too, and isn't in the spread.", "200 °C": {"log10_of_the_rate_per_s": {"ωB97M-V": 3.4, "PBE0-D3(BJ)": 2.9, "r²SCAN-D4": 3.4, "ωB97M(2)": 3.4, "CCSD(T)": 3.0}, "spread_across_methods_in_powers_of_ten": 0.6, "in_ωB97M-V": {"set_by": "the saddle", "ΔH_kJ_per_mol": 79, "log10_of_the_prefactor_of_exp(−ΔH/RT)_per_s": 12.2}}, "300 °C": {"log10_of_the_rate_per_s": {"ωB97M-V": 5.1, "PBE0-D3(BJ)": 4.6, "r²SCAN-D4": 5.0, "ωB97M(2)": 5.1, "CCSD(T)": 4.8}, "spread_across_methods_in_powers_of_ten": 0.5, "in_ωB97M-V": {"set_by": "the saddle", "ΔH_kJ_per_mol": 79, "log10_of_the_prefactor_of_exp(−ΔH/RT)_per_s": 12.3}}, "400 °C": {"log10_of_the_rate_per_s": {"ωB97M-V": 6.3, "PBE0-D3(BJ)": 5.9, "r²SCAN-D4": 6.2, "ωB97M(2)": 6.3, "CCSD(T)": 6.0}, "spread_across_methods_in_powers_of_ten": 0.4, "in_ωB97M-V": {"set_by": "the saddle", "ΔH_kJ_per_mol": 79, "log10_of_the_prefactor_of_exp(−ΔH/RT)_per_s": 12.4}}}, "species": [{"species": "Ta(iBu)Cl4", "name": "tetrachloro(isobutyl)tantalum", "formula": "C4H9Cl4Ta", "spin": "singlet", "starts_relaxed": {"by the learned potential": 32, "by DFT, until clearly higher": 3}, "in_PBE0-D3(BJ)": {"bonds_to_the_centre": [{"ligand": "iBu", "count": 1, "distances_Å": {"Ta–C": 2.133}, "bond_order": 0.92, "relaxed_force_constant_N_per_m": 190, "ligand's_intrinsic_charge_e": -0.19}, {"ligand": "Cl", "count": 2, "distances_Å": {"Ta–Cl": 2.318}, "bond_order": 0.93, "relaxed_force_constant_N_per_m": 217, "ligand's_intrinsic_charge_e": -0.32}, {"ligand": "Cl", "count": 1, "distances_Å": {"Ta–Cl": 2.284}, "bond_order": 1.03, "relaxed_force_constant_N_per_m": 239, "ligand's_intrinsic_charge_e": -0.27}, {"ligand": "Cl", "count": 1, "distances_Å": {"Ta–Cl": 2.27}, "bond_order": 1.06, "relaxed_force_constant_N_per_m": 254, "ligand's_intrinsic_charge_e": -0.25}], "angles_degrees": {"C–Ta–Cl": [86, 88, 113, 120], "Cl–Ta–Cl": [90, 92, 127, 174]}, "centre's_charge_e": {"intrinsic": 1.35, "Bader": 2.52}, "dipole_moment_D": 1.9, "highest_filled_level_eV": -8.4, "orbital_gap_eV": 5.25, "zero_point_energy_kJ_per_mol": 332.3, "entropy_at_298_K_J_per_mol_K": 501, "strongest_harmonic_infrared_bands_[cm⁻¹,km/mol]": [[360, 143], [382, 38], [408, 59], [3041, 45], [3125, 54]], "atoms_Å": "Ta 0.000 0.000 0.000; C -4.032 -1.528 -1.197; C -2.693 -0.826 -1.384; C -2.089 -1.180 -2.736; C -1.753 -1.193 -0.229; H -4.721 -1.269 -2.004; H -3.902 -2.614 -1.202; H -4.499 -1.249 -0.250; H -2.876 0.253 -1.356; H -1.874 -2.251 -2.793; H -2.783 -0.934 -3.541; H -1.156 -0.646 -2.929; H -1.460 -2.243 -0.305; H -2.270 -1.061 0.730; Cl -1.413 1.645 0.818; Cl 0.641 1.399 -1.687; Cl 1.016 -0.265 2.012; Cl 1.216 -1.720 -0.955"}}, {"species": "TaHCl4", "name": "tetrachlorohydridotantalum", "formula": "HCl4Ta", "spin": "singlet", "starts_relaxed": {"by the learned potential": 16, "by DFT, until clearly higher": 3}, "in_PBE0-D3(BJ)": {"bonds_to_the_centre": [{"ligand": "H", "count": 1, "distances_Å": {"Ta–H": 1.722}, "bond_order": 0.84, "relaxed_force_constant_N_per_m": 228, "ligand's_intrinsic_charge_e": -0.16}, {"ligand": "Cl", "count": 2, "distances_Å": {"Ta–Cl": 2.29}, "bond_order": 1.01, "relaxed_force_constant_N_per_m": 252, "ligand's_intrinsic_charge_e": -0.28}, {"ligand": "Cl", "count": 2, "distances_Å": {"Ta–Cl": 2.26}, "bond_order": 1.07, "relaxed_force_constant_N_per_m": 268, "ligand's_intrinsic_charge_e": -0.25}], "angles_degrees": {"Cl–Ta–Cl": [96, 122, 157], "Cl–Ta–H": [78, 119]}, "centre's_charge_e": {"intrinsic": 1.21, "Bader": 2.47}, "dipole_moment_D": 0.45, "highest_filled_level_eV": -8.66, "orbital_gap_eV": 5.42, "zero_point_energy_kJ_per_mol": 33.9, "entropy_at_298_K_J_per_mol_K": 381, "strongest_harmonic_infrared_bands_[cm⁻¹,km/mol]": [[368, 20], [383, 256], [409, 11], [906, 17], [1986, 88]], "atoms_Å": "Ta 0.000 0.000 0.000; H 0.245 1.136 -1.271; Cl 2.252 -0.191 -0.365; Cl -2.119 0.804 -0.321; Cl -0.493 -2.144 -0.519; Cl 0.180 0.693 2.144"}}, {"species": "Me2C=CH2", "name": "isobutene", "formula": "C4H8", "smiles": "C=C(C)C", "spin": "singlet"}], "run_times": ["search over shapes, conformers and spins, with the learned potential OrbMol-v2, 3 runs (6 to 18 atoms): 18 to 193 s each on 4 vCPUs (AMD EPYC, Intel Xeon).", "PBE0-D3(BJ) relaxations and vibrations, in the DFT code (18 atoms): 943 s on 8 vCPUs (AMD EPYC).", "single points in four functionals, with PBE0's charges and bond orders, in the DFT code, 2 runs (18 atoms): 224 to 236 s each on 8 vCPUs (AMD EPYC).", "PBE0-D3(BJ) relaxations and vibrations, in the DFT code, 2 runs (6 to 12 atoms): 16 to 422 s each on 4 vCPUs (AMD EPYC).", "single points in four functionals, with PBE0's charges and bond orders, in the DFT code, 2 runs (6 to 12 atoms): 53 to 115 s each on 4 vCPUs (AMD EPYC).", "PBE0 single points without and with spin–orbit coupling, in the DFT code, 2 runs (18 atoms): 39 to 48 s each on 8 vCPUs (AMD EPYC).", "CCSD(T) in a triple-zeta basis, and MP2 in a quadruple-zeta one, in the DFT code, 2 runs (18 atoms): 796 to 837 s each on 32 vCPUs (AMD EPYC).", "PBE0 single points without and with spin–orbit coupling, in the DFT code, 2 runs (6 to 12 atoms): 4 to 10 s each on 4 vCPUs (AMD EPYC).", "CCSD(T) in a triple-zeta basis, and MP2 in a quadruple-zeta one, in the DFT code (6 atoms): 32 s on 16 vCPUs (AMD EPYC).", "CCSD(T) in a triple-zeta basis, and MP2 in a quadruple-zeta one, in the DFT code (12 atoms): 16 s on 8 vCPUs (AMD EPYC).", "search for the saddle point, with the learned potential OrbMol-v2 (18 atoms): 367 s on 4 vCPUs (Intel Xeon).", "PBE0-D3(BJ) saddle search and vibrations, in the DFT code (18 atoms): 440 s on 8 vCPUs (AMD EPYC)."]}